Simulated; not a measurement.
{"material": "amorphous Ge₃₂S₃₉Te₂₉", "family": "selector and phase-change alloys", "design": {"base": "Ge", "second": "Te", "second_percent": 29, "third": "S", "third_percent": 39, "fourth": null, "fourth_percent": 0}, "nominal_atomic_percent": {"Ge": 32.0, "S": 39.0, "Te": 29.0}, "method": "One cell of this glass, which learned potentials quenched from the melt and DFT then relaxed. One cell's values scatter about the glass's. The melts were cooled under a load, which was chosen to bring six trial glasses near their measured densities. So fast a quench leaves more disorder than a real glass has, and the composition may really crystallise or unmix. VASP then calculated the cells in r²SCAN+rVV10 at one k-point, without spin. A cell counts as relaxed if no force is over 0.15 eV/Å. A learned potential proposes how the ions follow a strain or a field, and directions in which it slides are pinned. That can leave one cell's modulus a fifth too high. The moduli are Voigt's averages, an upper bound. Neighbours are counted within 0.4 Å of the sum of their covalent radii but not across four-membered rings, and their means are over the atoms. The mean bond length averages each kind of bond's median. The formation energy is from the elements' crystals and molecules, whose runs had their own cutoff and k-meshes, with no correction. The electrons' responses are plain r²SCAN's. The spectrum is of independent electrons on a finer mesh, with the empty bands raised by HSE06's shift. Tauc's line is fitted where α is 100,000 to 400,000 per cm. The index is at 1550 nm, from that spectrum alone. The index leaves out the defects' absorption, below the Tauc gap or under 0.25 eV in r²SCAN. A nearly gapless cell's index can be a fifth from the others'.", "check_against_measurements": {"summary": "Against measurements on chalcogenide films and glasses, this method's mean error, and its root-mean-square error in a change, were: density 3% low and 4% (32 cases, and 1 with no value); Young's modulus 14% low and 20% (32 cases); index 7% high and 11% (18 cases); dielectric constant κ 4% high and 24% (8 cases, and 2 with no value); Tauc gap 22% low and 29% (27 cases). Over amorphous materials of all sorts, they were 1% high and 2% for 50 bond lengths, and 1% high and 13% for 53 coordination numbers. Between like materials the Tauc gap did no better than predicting no change. There were too few cases to judge dielectric constant κ. No formation energy or thermal conductivity was compared.", "properties": {"density": {"bar": "met", "least_change_taken_as_resolved": "10%"}, "Young's modulus": {"bar": "missed, with an error in a change of 20%, against a bar of 13% and 44% for predicting no change", "least_change_taken_as_resolved": "22%"}, "refractive index": {"bar": "missed, with an error in a change of 11%, against a bar of 3.5% and 22% for predicting no change", "least_change_taken_as_resolved": "13%"}, "mean bond length": {"bar": "missed, with an error in a change of 2.7% among films, against a bar of 2% and 22% for predicting no change", "least_change_taken_as_resolved": "4%"}, "mean coordination number": {"bar": "missed, with an error in a change of 13% (15% among films), against a bar of 10% and 69% for predicting no change", "least_change_taken_as_resolved": "17%"}}, "failed": {"Tauc gap, between like materials": "an error in a change of 29%, against a bar of 9% and 24% for predicting no change"}}, "atoms_in_the_cell": {"Ge": 32, "S": 39, "Te": 29}, "density_g_per_cm3": 4.023, "youngs_modulus_gpa": 20.102, "mean_coordination": 2.62, "mean_bond_length_angstrom": 2.405, "formation_energy_ev_per_atom": -0.144, "static_dielectric_constant": 11.2, "refractive_index": 2.854, "tauc_gap_ev": 1.105, "bulk_modulus_gpa": 15.645, "shear_modulus_gpa": 7.817, "electronic_dielectric_constant": 7.814, "hse06_gap_between_levels_at_gamma_ev": 0.774, "failures": [], "structure_from_the_learned_potential": {"cubic_cell_side_angstrom": 14.458, "positions_angstrom": {"Ge": [[9.626, 3.03, 3.902], [0.6, 3.308, 13.478], [9.308, 14.327, 9.937], [10.358, 1.388, 6.585], [1.051, 0.181, 0.583], [1.843, 6.115, 3.535], [11.404, 6.577, 3.875], [3.727, 13.446, 2.73], [2.95, 7.771, 0.231], [13.585, 12.34, 2.772], [4.006, 7.184, 11.488], [9.719, 6.225, 10.398], [11.948, 1.895, 10.866], [9.245, 4.69, 12.253], [1.157, 10.849, 0.47], [5.058, 6.331, 4.987], [4.332, 1.282, 8.218], [11.357, 8.124, 9.069], [8.01, 11.293, 3.461], [7.529, 12.238, 11.867], [6.057, 13.078, 1.331], [4.327, 14.392, 5.551], [13.049, 14.215, 7.928], [4.61, 9.328, 9.516], [12.414, 10.976, 13.732], [0.48, 2.715, 9.555], [8.31, 7.996, 4.137], [10.562, 9.292, 1.839], [8.427, 0.396, 3.118], [8.107, 9.16, 9.645], [13.697, 10.722, 9.369], [6.287, 5.583, 13.785]], "S": [[3.186, 10.0, 0.283], [12.466, 12.65, 0.823], [8.668, 8.15, 1.953], [7.49, 2.329, 3.739], [2.155, 7.045, 12.724], [10.829, 6.038, 8.451], [12.997, 3.69, 9.899], [8.417, 6.318, 13.53], [10.226, 11.222, 2.982], [9.83, 9.564, 8.276], [8.306, 10.146, 11.663], [6.441, 9.788, 8.317], [3.802, 5.058, 3.638], [4.283, 12.343, 4.79], [3.606, 7.316, 9.286], [14.18, 9.582, 13.799], [1.358, 12.785, 13.821], [13.991, 1.369, 13.825], [5.217, 5.351, 11.817], [10.119, 7.676, 5.34], [10.603, 9.681, 14.135], [6.881, 10.971, 1.619], [12.736, 1.493, 6.635], [1.299, 6.994, 1.513], [10.095, 3.624, 5.953], [6.007, 0.778, 6.829], [12.336, 8.13, 2.513], [13.379, 8.664, 8.405], [4.992, 9.163, 11.717], [0.719, 10.787, 2.636], [7.372, 9.808, 5.023], [4.171, 1.069, 3.689], [7.677, 7.005, 9.921], [2.712, 0.248, 7.09], [7.831, 13.232, 4.554], [10.564, 1.018, 3.399], [7.113, 6.112, 4.074], [7.974, 14.35, 1.021], [11.0, 7.866, 11.256]], "Te": [[1.341, 3.721, 7.303], [1.537, 7.704, 5.547], [0.056, 4.25, 3.586], [0.209, 0.148, 9.91], [0.272, 0.189, 3.082], [9.61, 2.35, 9.292], [4.776, 0.474, 10.657], [3.385, 1.245, 0.196], [10.791, 12.89, 8.328], [3.916, 3.958, 8.435], [14.317, 12.118, 6.902], [2.409, 3.739, 0.838], [7.573, 2.721, 12.072], [6.834, 13.284, 9.498], [6.007, 4.677, 6.757], [3.199, 11.304, 8.721], [4.124, 8.711, 5.237], [1.443, 10.732, 10.751], [11.215, 3.322, 13.298], [12.258, 11.594, 4.992], [11.949, 11.772, 11.182], [13.266, 5.186, 13.499], [9.638, 13.727, 12.477], [2.231, 3.233, 11.405], [5.41, 7.425, 0.886], [13.18, 5.677, 5.542], [10.323, 4.863, 2.252], [5.381, 12.645, 13.256], [6.649, 3.161, 0.188]]}}, "structure_relaxed_by_dft": {"cubic_cell_side_angstrom": 14.427, "positions_angstrom": {"Ge": [[9.686, 2.98, 3.885], [0.504, 3.388, 13.505], [9.441, 14.245, 9.817], [10.55, 1.3, 6.563], [1.068, 0.235, 0.54], [1.783, 6.189, 3.604], [11.379, 6.605, 3.965], [3.742, 13.418, 2.586], [2.885, 7.766, 0.259], [13.587, 12.392, 2.824], [3.867, 7.183, 11.481], [9.727, 6.144, 10.455], [11.943, 1.936, 10.747], [9.117, 4.496, 12.193], [1.145, 10.87, 0.464], [4.983, 6.402, 5.086], [4.348, 1.014, 8.29], [11.333, 8.056, 9.038], [7.92, 11.26, 3.409], [7.598, 12.13, 11.701], [6.073, 13.059, 1.228], [4.348, 14.354, 5.453], [13.381, 14.194, 7.901], [4.54, 9.275, 9.506], [12.303, 11.007, 13.864], [0.491, 2.889, 9.605], [8.227, 7.988, 4.199], [10.477, 9.267, 1.921], [8.436, 0.379, 3.021], [8.097, 9.092, 9.708], [13.532, 10.735, 9.024], [6.171, 5.48, 13.703]], "S": [[3.175, 9.993, 0.32], [12.398, 12.723, 0.935], [8.607, 8.08, 2.013], [7.539, 2.328, 3.656], [2.028, 7.056, 12.75], [10.731, 5.979, 8.439], [12.917, 3.804, 9.864], [8.341, 6.132, 13.536], [10.155, 11.172, 3.079], [9.825, 9.586, 8.372], [8.2, 9.979, 11.781], [6.416, 9.623, 8.328], [3.736, 5.11, 3.74], [4.218, 12.307, 4.647], [3.433, 7.315, 9.291], [14.064, 9.6, 13.846], [1.267, 12.78, 13.739], [13.93, 1.388, 13.754], [5.123, 5.354, 11.726], [10.049, 7.678, 5.41], [10.503, 9.709, 14.192], [6.861, 10.92, 1.526], [12.914, 1.522, 6.654], [1.232, 6.966, 1.535], [10.221, 3.539, 5.931], [6.014, 0.625, 6.828], [12.29, 8.146, 2.568], [13.324, 8.554, 8.235], [4.892, 9.138, 11.714], [0.735, 10.831, 2.642], [7.275, 9.822, 5.028], [4.261, 1.059, 3.569], [7.679, 6.946, 10.005], [2.695, 0.248, 6.959], [7.696, 13.229, 4.446], [10.586, 0.949, 3.356], [7.03, 6.11, 4.163], [8.047, 14.278, 0.917], [11.065, 7.779, 11.249]], "Te": [[1.446, 3.768, 7.317], [1.443, 7.797, 5.601], [0.033, 4.283, 3.72], [0.469, 0.304, 9.93], [0.335, 0.255, 3.073], [9.594, 2.324, 9.198], [4.587, 0.462, 10.738], [3.383, 1.315, 0.084], [11.168, 12.857, 8.426], [3.951, 3.755, 8.535], [0.137, 12.101, 6.683], [2.292, 3.702, 0.967], [7.316, 2.583, 11.798], [7.376, 12.844, 9.212], [5.929, 4.756, 6.845], [3.323, 11.362, 8.678], [4.044, 8.793, 5.172], [1.306, 11.003, 10.456], [11.123, 3.179, 13.271], [12.317, 11.635, 5.023], [11.934, 11.823, 11.348], [13.03, 5.159, 13.624], [9.798, 13.62, 12.375], [2.122, 3.593, 11.47], [5.352, 7.347, 0.846], [13.199, 5.807, 5.657], [10.382, 4.872, 2.299], [5.422, 12.731, 13.081], [6.498, 2.992, 14.425]]}}, "run_times": ["melt and quench on a learned NEP in LAMMPS, and an anneal on PET-MAD-S 1.6, 6 runs (100 atoms): 2,361 to 2,422 s each on 4 vCPUs (AMD EPYC).", "r²SCAN+rVV10 relaxation in VASP, 6 runs (100 atoms): 671 to 2,235 s each on 16 vCPUs (AMD EPYC, Intel Xeon).", "r²SCAN response to a field in VASP, 3 runs (100 atoms): 1,436 to 2,419 s each on 16 vCPUs (Intel Xeon).", "r²SCAN+rVV10 force constants in VASP, 3 runs (100 atoms): 406 to 792 s each on 16 vCPUs (AMD EPYC, Intel Xeon).", "r²SCAN+rVV10 elastic constants in VASP, 6 runs (100 atoms): 695 to 1,333 s each on 16 vCPUs (AMD EPYC, Intel Xeon).", "HSE06 levels in VASP, 4 runs (100 atoms): 137 to 240 s each on 16 vCPUs (AMD EPYC, Intel Xeon).", "r²SCAN optical spectrum in VASP, 4 runs (100 atoms): 702 to 1,387 s each on 16 vCPUs (AMD EPYC).", "r²SCAN response to a field in VASP, with no result: 113 s on 16 vCPUs (Intel Xeon)."]}